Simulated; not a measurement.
{"formula": "CoRhAl2", "space_group": "P4/mmm", "property": "orbital make-up of the electronic states", "method": {"name": "r²SCAN, with Löwdin's projections of the states", "program": "our DFT code", "known_error": "In our tests on 61 crystals, our DFT code and VASP agreed within 0.05 eV on a centre and 1 point on a share nine times in ten, but another choice of orbitals often changes a share by 10 to 60% of itself, and typically moves a centre by 0.1 eV, or by 0.3 for an early metal's d and 0.7 for a metal's p."}, "notes": ["Our DFT code projects the states on free atoms' orbitals, made orthogonal by Löwdin's method, and our own script averages over energy, so counts and shares are approximate.", "A shell's centre is the mean energy of the middle 80% of its filled states, over all its element's atoms, and its marks are the means around their 10% and 90% points. Its count includes its share of the bonds, so a formally empty shell has one too.", "Energies are from the Fermi level, and states are counted down to −12 eV, or −17 for Al 3p. A shell may have gaps between its marks, so its centre is a mean and needn't be a level. Weight in a distant band can pull a mark far out, and the centre too.", "Densities of states are of both spins, and are converged to about 5%, except beside narrow peaks and in dips. Those at the Fermi level are averaged over about 0.1 eV, so beside a steep edge they take in its tail.", "The rest of the states lies in shells that aren't named, such as most elements' outer s, or in no orbital, as between the atoms. Most metals' empty p shells aren't projected on, so their neighbours' counts and shares take in part of that weight.", "The remaining notes are on the crystal's structure and ground state.", "r²SCAN puts the magnetic metals Cr, Fe and Co too low in energy beside many of their compounds, so one that has been made can seem unstable, most of all where that element is among its competing phases.", "r²SCAN can give a metal moments that are too large, or that the real one lacks, and can choose the wrong order."], "caution": "The crystal's structure or ground state is in some doubt; see the notes after the results.", "structure": {"cell": {"a": 4.151, "c": 2.9}, "sites": [["Co", "1a", 0, 0, 0], ["Rh", "1c", 0.5, 0.5, 0], ["Al", "2e", 0, 0.5, 0.5]], "relaxed_in": "r²SCAN", "starting_structure": "a calculated one from the Alexandria database"}, "values": {"filled_shells": {"Co 3d": {"electrons_per_atom": 8.0, "centre_eV": -2.06, "lower_mark_eV": -4.0, "upper_mark_eV": -1.1}, "Rh 4d": {"electrons_per_atom": 8.5, "centre_eV": -3.57, "lower_mark_eV": -5.9, "upper_mark_eV": -1.6}, "Al 3p": {"electrons_per_atom": 2.2, "centre_eV": -4.48, "lower_mark_eV": -8.2, "upper_mark_eV": -1.4}}, "states_at_the_fermi_level_per_eV_per_atom": 0.18, "mean_states_per_eV_per_atom_in_ranges_from_the_fermi_level": {"−1.5 to 0 eV": 0.66, "−0.3 to 0 eV": 0.16, "0 to 0.3 eV": 0.25, "0 to 1.5 eV": 0.42}, "shares_at_the_fermi_level_percent": {"Co 3d": 35, "Al 3p": 28, "Rh 4d": 23, "the rest": 14}, "states_at_the_fermi_level_per_eV_per_atom_of_its_element": {"Co 3d": 0.25, "Rh 4d": 0.16, "Al 3p": 0.1}}, "ground_state": {"method": "r²SCAN", "program": "our DFT code", "energy_above_hull_meV_per_atom": 22, "magnetic_order": "antiferromagnetic"}, "notes_on_the_results": {"notes": ["Within 1.5 eV of the Fermi level the density of states, per eV and atom and averaged over about 0.1 eV, is highest (1.91) at −1.20 eV. It stays above half of that from −1.73 to −1.02 eV, which reaches beyond those 1.5 eV. Within 1.5 eV of the Fermi level it is lowest (0.15) at −0.30 eV.", "The remaining notes are on the crystal's structure and ground state.", "Another structure of this formula, one from Alexandria in space group P4/mmm too but with its atoms arranged differently, lies 14 meV per atom below the crystal."]}, "run_times": {"this_property": ["Our DFT code, r²SCAN single point with density of states (8 atoms, 9×9×9 k-mesh, 16×16×16 k-mesh for the density of states, spin-polarised): 25 s on 16 vCPUs (Intel Xeon)."]}}